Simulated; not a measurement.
{"formula": "Cs3RbTe2O8", "space_group": "P-3m1", "property": "refractive index and optical absorption", "method": {"name": "r²SCAN by independent particles, moved to HSE06's gap, without excitons, local fields, phonons or spin–orbit coupling", "program": "dft", "known_error": "In our tests on 54 crystals with direct gaps over 1.2 eV, it missed the refractive index measured below the gap by 3% on average, while Abbe numbers were about a quarter too high, and absorption near the edge was often only half the measured."}, "notes": ["If p, d or f levels of Te form a band edge, spin–orbit coupling mixes them, which can brighten a weak or forbidden transition, though not one that parity forbids, and can shrink the spread between polarisations.", "The remaining notes are on the crystal's structure and ground state.", "The gap in r²SCAN is typically 20 to 30% too narrow, by our tests."], "values": {"refractive_index_at_long_wavelengths": 1.66, "electronic_permittivity": 2.76, "refractive_index_at_589_nm": 1.69, "refractive_index_at_589_nm_by_polarisation": {"across c": 1.67, "along c": 1.71}, "birefringence_at_long_wavelengths": 0.036, "birefringence_at_589_nm": 0.039, "abbe_number": 40, "onset_of_direct_absorption_at_1_per_μm_eV": 5.3, "onset_above_band_gap_eV": 0.36, "onset_of_direct_absorption_at_10_per_μm_eV": 5.63, "direct_absorption_at_589_nm_per_μm": 0, "efficiency_of_an_ideal_solar_cell_0.5_μm_thick_by_direct_absorption_percent": 0.0}, "structure": {"cell": {"a": 6.641, "c": 8.495}, "sites": [["Cs", "1a", 0, 0, 0], ["Cs", "2d", "1/3", "2/3", 0.3373], ["Rb", "1b", 0, 0, 0.5], ["Te", "2d", "1/3", "2/3", 0.791], ["O", "2d", "1/3", "2/3", 1.0044], ["O", "6i", 0.1858, 0.8142, 0.7114]], "relaxed_in": "r²SCAN", "starting_structure": "a calculated one, made by putting other elements into a structure from the Materials Project or the Crystallography Open Database and relaxing it with the learned potential PET-OMat"}, "ground_state": {"method": "r²SCAN", "program": "dft", "energy_above_hull_meV_per_atom": 0, "magnetic_order": "none"}, "notes_on_the_results": {"notes": ["Every transition is moved up by 1.18 eV, which makes the least direct gap 4.95 eV, as in HSE06. That is also its band gap, to within 0.02 eV.", "The transition across r²SCAN's least direct gap, at Γ, is forbidden or nearly so: its Kane energy 2|p|²/m is under 0.01 eV. The first transition at that point whose mean Kane energy is 1 eV or more lies 0.36 eV higher.", "Direct absorption that is under 1 per μm, but can still matter in a thick piece, begins at the least direct gap of 4.95 eV.", "Some polarisation reaches 1 per μm at 5.29 eV, and at 5.40 eV all of them do, a spread of 0.11 eV. By axis, it is first reached at 5.29 eV across c and 5.40 eV along c.", "Up to 12 eV, the mean ε₂, smoothed by 0.1 eV, has peaks of 4.0 at 6.4 eV, 4.1 at 9.1 eV and 3.1 at 11.8 eV.", "The onsets share the error of HSE06's gap. In our tests on crystals other than halides to which it gave 4 to 6 eV, HSE06 missed 14 measured band gaps by 0.4 eV on average, nearly always too narrow, and 28 edges of absorption by as much, either way."]}, "run_times": {"this_property": ["HSE06 single point with band energies (14 atoms, 18 k-points, bands at 2 k-points): 13 s on 16 vCPUs (AMD EPYC).", "r²SCAN single point with independent-particle optics (14 atoms, 72 k-points, 119 bands, k·p interpolation between the k-points): 44 s on 4 vCPUs (Intel Xeon).", "r²SCAN single point with independent-particle optics (14 atoms, 72 k-points, 1 k-point for the optics, 31 empty bands): 21 s on 4 vCPUs (Intel Xeon).", "Together these used 7.8 vCPU-minutes."]}}